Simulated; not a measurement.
{"formula": "YRh2", "space_group": "Fd-3m", "property": "surface energy and work function", "of": {"face": "(1 1 1)", "termination": "half a plane of Rh, with Y at 0.54 Å beneath it as cut"}, "method": {"name": "r²SCAN on a slab", "program": "dft", "known_error": "In our r²SCAN tests, work functions were 0.2 eV too low on average and up to 0.7 (37 faces of 16 crystals), and five elements' mean surface energies within 21% of measurement; compounds' are untested."}, "notes": ["The surface stress is rough: in our test on one face of a metal, it went from 0.8 to 1.9 N/m with the mesh and the thickness.", "The cut leaves half of one plane on each side, and a face that ends in a whole plane can have very different values.", "The cut breaks 37.0 Y–Rh (3.11 Å), 12.3 Rh–Rh (2.65 Å) and 12.3 Y–Y (3.25 Å) bonds per nm², for the two new faces together.", "The slab is bare and stoichiometric. A learned potential (PET-OMat) chose its cut and starting positions, from which r²SCAN relaxed it. A reconstruction may have been missed, and no other thickness was tried."], "structure": {"origin_choice": 2, "cell": {"a": 7.499}, "sites": [["Y", "8a", 0.125, 0.125, 0.125], ["Rh", "16d", 0.5, 0.5, 0.5]], "relaxed_in": "r²SCAN", "starting_structure": "a measured one from the Crystallography Open Database", "slab": {"atoms": 48, "thickness_A": 17.3, "surface_cell": {"a": 5.3, "b": 9.18, "gamma": 90.0}}}, "values": {"surface_energy_J_per_m2": 1.95, "work_function_eV": 2.96, "tensile_surface_stress_averaged_over_directions_N_per_m": 2.8, "outer_atoms_move_out_from_slab_middle_A": {"Rh": -0.07}}, "ground_state": {"method": "r²SCAN", "program": "dft", "energy_above_hull_meV_per_atom": 0, "magnetic_order": "none"}, "notes_on_the_results": {"notes": ["Another cut of this face gives 1.98 J/m², as the mean of its two sides.", "Another cut of this face gives 1.95 J/m², as the mean of its two sides."]}, "run_times": {"this_property": ["The learned potential PET-OMat, first guess at the structure, which DFT may not use (6 atoms): 15 s on 4 vCPUs (AMD EPYC).", "The learned potential PET-OMat, screening and relaxations of candidate slabs, 4 runs (at most 112 atoms): from 44 s (1 face) to 3.5 min (7 faces) on 16 vCPUs (AMD EPYC), summing to 5.7 min.", "r²SCAN relaxation in a fixed cell, 2 runs (cell with vacuum, 4 steps): 69 s (24 atoms, 49 k-points) and 3.7 min (30 atoms, 35 k-points) on 4 vCPUs (Intel Xeon 6975P-C).", "r²SCAN relaxation in a fixed cell (48 atoms, 28 k-points, cell with vacuum, 6 steps): 7 s on one H100 GPU.", "r²SCAN relaxation in a fixed cell, 5 runs (cell with vacuum): from 29 s (24 atoms, 49 k-points, 5 steps) to 89 s (48 atoms, 28 k-points, 5 steps) on 16 vCPUs (AMD EPYC), summing to 4.8 min.", "r²SCAN single point, 7 runs: from 40 s (6 atoms, 2,178 k-points) to 8.0 min (30 atoms, 88 k-points, cell with vacuum) on 4 vCPUs, summing to 17 min.", "r²SCAN single point, 2 runs (48 atoms, cell with vacuum): 5 s (64 k-points) and 6 s (66 k-points) on one H100 GPU.", "r²SCAN single point, 5 runs: from 38 s (24 atoms, 121 k-points, cell with vacuum) to 81 s (48 atoms, 66 k-points, cell with vacuum) on 16 vCPUs (AMD EPYC), summing to 5.1 min.", "Together these used 5.7 vCPU-hours and 18 s of an H100.", "These runs were for 8 cuts of its faces together."]}}